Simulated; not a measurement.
{"formula": "W3MoSe8", "space_group": "P-6m2", "property": "Seebeck coefficient against doping and temperature", "of": {"carriers": "electrons"}, "method": {"name": "Boltzmann equation at a constant relaxation time, on r²SCAN's bands with spin–orbit coupling and without rVV10", "program": "The DFT code and BoltzTraP2 26.3.1", "known_error": "In our tests on 18 doped crystals with gaps under 1 eV in r²SCAN, it missed 76 measured coefficients by 24 μV/K in the median, and nine in ten by under 100. Our checks add no k-points between the lines that a note describes, so a value can occasionally be off by several times what they show, above all where many bands cross near an edge, as in a supercell."}, "notes": ["Each mass is that of one parabolic band with as many electrons and the same conductivity or Seebeck coefficient. Those are of the electrons alone, and count the undoped crystal's own among them.", "The values without an axis are for grains of all orientations side by side.", "While one sign of carrier conducts, the coefficient depends on how the relaxation time changes with energy, and not on its length. The second set of values has scattering in proportion to the density of states, which in doped crystals missed measurements by more, nearly always falling short, and sometimes had the wrong sign.", "The highest power factor is sought among the dopings of 10¹⁷ to 10²¹ per cm³ that give the coefficient the carriers' own sign, and leave the Fermi level within 0.5 eV of the gap.", "Doping only moves the Fermi level in the static crystal's bands, which is crude at 10²¹ per cm³. Phonon drag and polarons are left out, and whether the crystal can be so doped or so heated isn't calculated."], "caution": "Some of these results are doubtful; see the notes after them.", "values": {"net_doping_per_cm3": [1e+18, 1e+19, 1e+20, 1e+21], "seebeck_coefficient_microvolt_per_K": {"300 K": [-583, -387, -201, -54], "600 K": [-672, -474, -279, -107], "900 K": [-520, -524, -330, -148]}, "seebeck_coefficient_with_scattering_by_density_of_states_microvolt_per_K": {"300 K": [-502, -307, -142, -28], "600 K": [-614, -417, -226, -60], "900 K": [-260, -462, -274, -92]}, "seebeck_coefficient_by_axis_microvolt_per_K": {"a": {"300 K": [-595, -398, -210, -54], "600 K": [-678, -480, -283, -106], "900 K": [-515, -524, -331, -146]}, "c": {"300 K": [-525, -328, -141, null], "600 K": [-628, -430, -240, -130], "900 K": [-572, -513, -323, null]}}, "conductivity_over_relaxation_time_1e18_per_ohm_m_s": {"300 K": [0.038, 0.38, 3.6, 28], "600 K": [0.032, 0.32, 3.1, 26], "900 K": [0.036, 0.27, 2.7, 23]}, "conductivity_over_relaxation_time_by_axis_1e18_per_ohm_m_s": {"a": {"300 K": [0.048, 0.48, 4.7, 40], "600 K": [0.043, 0.43, 4.2, 36], "900 K": [0.049, 0.37, 3.7, 32]}, "c": {"300 K": [0.019, 0.19, 1.5, null], "600 K": [0.01, 0.1, 0.91, 5.7], "900 K": [0.0096, 0.076, 0.73, null]}}, "undoped_seebeck_coefficient_microvolt_per_K": {"600 K": -92, "900 K": -8}, "undoped_seebeck_coefficient_with_scattering_by_density_of_states_microvolt_per_K": {"600 K": 406, "900 K": 303}, "undoped_seebeck_coefficient_by_axis_microvolt_per_K": {"a": {"600 K": -69, "900 K": 5}, "c": {"600 K": -343, "900 K": -169}}, "undoped_conductivity_over_relaxation_time_1e18_per_ohm_m_s": {"600 K": 0.00052, "900 K": 0.024}, "undoped_conductivity_over_relaxation_time_by_axis_1e18_per_ohm_m_s": {"a": {"600 K": 0.00071, "900 K": 0.033}, "c": {"600 K": 0.00013, "900 K": 0.0054}}, "undoped_carriers_of_each_sign_per_cm3": {"600 K": 8500000000000000.0, "900 K": 4.2e+17}, "fermi_level_above_the_conduction_band_bottom_eV": {"300 K": [-0.1, -0.04, 0.02, 0.16], "600 K": [-0.28, -0.16, -0.03, 0.14], "900 K": [-0.46, -0.29, -0.11, 0.11]}, "conductivity_mass_in_electron_masses": {"300 K": [0.73, 0.74, 0.78, 1.0], "600 K": [0.88, 0.88, 0.91, 1.1], "900 K": [1.0, 1.0, 1.1, 1.2]}, "seebeck_mass_in_electron_masses": {"300 K": [2.0, 2.0, 2.1, 1.8], "600 K": [2.0, 2.0, 2.0, 2.0], "900 K": [2.0, 2.0, 2.0, 2.0]}, "highest_power_factor_over_relaxation_time_1e10_W_per_m_K2_s": {"300 K": 16, "600 K": 33, "900 K": 51}, "doping_at_that_power_factor_per_cm3": {"300 K": 2e+20, "600 K": 4e+20, "900 K": 8e+20}, "seebeck_coefficient_at_that_power_factor_microvolt_per_K": {"300 K": -155, "600 K": -161, "900 K": -162}, "gap_of_these_bands_eV": 0.99}, "structure": {"cell": {"a": 3.301, "c": 26.27}, "sites": [["W", "1a", 0, 0, 0], ["W", "2h", "1/3", "2/3", 0.2502], ["Mo", "1b", 0, 0, 0.5], ["Se", "2g", 0, 0, 0.1868], ["Se", "2g", 0, 0, 0.3136], ["Se", "2h", "1/3", "2/3", 0.0634], ["Se", "2h", "1/3", "2/3", 0.4369]], "relaxed_in": "r²SCAN+rVV10", "starting_structure": "a calculated one from the Alexandria database"}, "ground_state": {"method": "r²SCAN+rVV10", "program": "dft", "energy_above_hull_meV_per_atom": 1, "magnetic_order": "none"}, "notes_on_the_results": {"notes": ["The undoped crystal's own electrons and holes change the coefficient by 10 μV/K or more up to 10¹⁸ per cm³ at 900 K, and the second set's often at heavier doping and lower temperature too. Those values hang on the gap, and on giving electrons and holes the same relaxation time. r²SCAN usually makes a gap too narrow. HSE06 gives these bands a gap of 1.31 eV.", "The bands have a gap of 0.99 eV, against a gap of 1.06 eV without spin–orbit coupling.", "The sums count the calculated bands' states within 1.2 eV of the band edges, with BoltzTraP2's limit on the Fermi function's argument (fd._FD_XMAX) set to 60. For the second set, our script finds the mean squared velocity at each energy in bins of 0.005 meV, on up to eight randomly shifted k-meshes.", "BoltzTraP2 interpolated the bands from 180 k-points that symmetry leaves distinct, and misses further points near the edges by about 2 meV. The crystal's lattice planes lie up to 26.3 Å apart, so each k-point near a band edge was put on a line of 16 across the zone, at right angles to those planes. As a check, the sums were repeated with lines of half as many, and with a Fourier series that is smoother from one line to the next, each time with other random shifts. That changes the given tables of Seebeck coefficients and conductivities by 5% or less, with a coefficient's size taken as at least 86 μV/K and at most 500. Any that it changes by over 5%, or doesn't give, is null, as is an axis's coefficient wherever its conductivity is. So is any mass or power factor that rests on one, or itself changes by over 10%, or whose best doping isn't settled.", "The undoped values hang on the gap, and the coefficient above all on the assumption that electrons and holes have the same relaxation time. At 600 and 900 K the two sets disagree even in its sign, so the bands alone don't settle it. At 600 K they hold only for a perfect crystal, since a real one's defects can outnumber so few carriers. At 300 K so few carriers cross the gap that they aren't given.", "The remaining notes are on the crystal's structure and ground state.", "The crystal's relaxation began in space group P3m1 with 12 atoms in the primitive cell, and ended within 0.03 Å of the higher symmetry of space group P-6m2.", "At its size, the gap in r²SCAN+rVV10 is typically 20 to 40% too narrow, by our tests, and can be under half the real one."]}, "run_times": {"this_property": ["r²SCAN single point, 2 runs (12 atoms): 9 s (49 k-points) and 20 s (242 k-points) on 4 vCPUs (AMD EPYC).", "r²SCAN single point with band energies, 2 runs (12 atoms, 49 k-points): 17 s (bands at 18 k-points) and 22 s (bands at 47 k-points) on 4 vCPUs (AMD EPYC).", "r²SCAN+SOC single point with band energies, 3 runs (12 atoms, 49 k-points): from 36 s (bands at 32 k-points) to 1.7 min (bands at 140 k-points) on 16 vCPUs, summing to 3.0 min.", "BoltzTraP2, band interpolation and Boltzmann transport, 3 runs (12 atoms, 24 bands): from 32 s (100 irreducible k-points) to 79 s (180 irreducible k-points) on 4 vCPUs (AMD EPYC), summing to 3.0 min.", "Together these used 64 vCPU-minutes."]}}